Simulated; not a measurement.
{"formula": "K2NaSbF6", "space_group": "P2_1/c", "property": "refractive index and optical absorption", "method": {"name": "r²SCAN by independent particles, moved to HSE06's gap, without excitons, local fields, phonons or spin–orbit coupling", "program": "dft", "known_error": "In our tests on 54 crystals with direct gaps over 1.2 eV, it missed the refractive index measured below the gap by 3% on average, while Abbe numbers were about a quarter too high, and absorption near the edge was often only half the measured."}, "notes": ["The onsets rest on HSE06's gap, which is too narrow in such halides, and leave out excitons, which lower a real edge and so take back part of that error. In our tests on five, that gap lay from 1.5 eV under the measured edge of absorption to 0.3 above it.", "Coordinates of k are in the reciprocal axes of the conventional cell.", "The remaining notes are on the crystal's structure and ground state.", "The gap of a halide in r²SCAN is typically 25 to 35% too narrow, by our tests.", "With spin–orbit coupling a gap in r²SCAN is usually too narrow, so it needn't be nearer the real one than the gap without."], "caution": "Some of these results are doubtful; see the notes after them.", "values": {"refractive_index_at_long_wavelengths": 1.56, "electronic_permittivity": 2.42, "refractive_index_at_589_nm": 1.58, "birefringence_at_long_wavelengths": 0.004, "birefringence_at_589_nm": 0.004, "abbe_number": 31, "onset_of_direct_absorption_at_1_per_μm_eV": 5.5, "onset_above_band_gap_eV": 0.07, "onset_of_direct_absorption_at_10_per_μm_eV": 5.55, "direct_absorption_at_589_nm_per_μm": 0, "efficiency_of_an_ideal_solar_cell_0.5_μm_thick_by_direct_absorption_percent": 0.0}, "structure": {"cell": {"a": 6.117, "b": 6.242, "c": 10.578, "beta": 124.84}, "sites": [["K", "4e", 0.2369, 0.0447, 0.7487], ["Na", "2a", 0, 0, 0], ["Sb", "2d", 0.5, 0, 0.5], ["F", "4e", 0.1702, 0.2033, 0.4576], ["F", "4e", 0.2526, 0.7153, 0.4542], ["F", "4e", 0.3377, 0.0284, 0.2543]], "relaxed_in": "r²SCAN", "starting_structure": "a calculated one from the Alexandria database"}, "ground_state": {"method": "r²SCAN", "program": "dft", "energy_above_hull_meV_per_atom": 77, "magnetic_order": "none"}, "notes_on_the_results": {"notes": ["Every transition is moved up by 0.86 eV, which makes the least direct gap 5.50 eV, as in HSE06. The band gap in HSE06 is 5.43 eV, and without phonons nothing is absorbed between the two.", "The transition across r²SCAN's least direct gap, at the zone-boundary point k = (0, 0.5, 0.5), is allowed: its Kane energy 2|p|²/m is 1.75 eV, as a mean over polarisations. Several states lie at each end, and the Kane energy is summed over those at one end.", "The polarisations' onsets lie close together: their spread, from where one reaches 1 per μm to where all do, is 0.02 eV.", "Up to 12 eV, the mean ε₂, smoothed by 0.1 eV, has peaks of 4.1 at 5.8 eV, 5.1 at 6.3 eV, 3.0 at 9.5 eV and 3.5 at 10.0 eV.", "Spin–orbit coupling, which is left out, narrows the least direct gap by 0.13 eV, and may move the onsets by as much."]}, "run_times": {"this_property": ["HSE06 single point with band energies (20 atoms, 18 k-points, bands at 7 k-points): 12 s on 16 vCPUs (AMD EPYC).", "r²SCAN single point with independent-particle optics (20 atoms, 60 k-points, 152 bands, k·p interpolation between the k-points): 39 s on 4 vCPUs (AMD EPYC).", "r²SCAN single point with independent-particle optics (20 atoms, 60 k-points, 1 k-point for the optics, 42 empty bands): 16 s on 4 vCPUs (AMD EPYC).", "Together these used 6.9 vCPU-minutes."]}}